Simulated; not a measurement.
{"step": "NiCl* + H* → Ni* + HCl*", "face": "Ni₂Al₃(10-11)", "about": "Part of a network of reactions for the thermal atomic layer deposition of Ni2Al3 on itself. The slab was cut from the crystal at rev-vdW-DF2's lattice (a = 4.023, c = 4.895 Å), and is 8.5 Å thick, with its lowest 56% of atoms held and Al outermost. In rev-vdW-DF2 it had the lowest surface energy of 27 endings of 9 low-index faces that aren't polar, each in its smallest cell, at chemical potentials midway between those of the film's equilibria with its two neighbouring solids. In rev-vdW-DF2's tests of this slab with Cl, CO and an adatom, a finer k-mesh than the energies' moved an energy of adsorption by up to 0.01 eV (0.9%), a wider cell (where the site was the same) by 0.01 eV (0.9%), and more held layers by 0.04 eV (2.9%), where the percentages are of those energies' mean size.", "method": "Plane-wave PAW DFT in our DFT code. rev-vdW-DF2 made the structures and vibrations, from starts that learned potentials proposed, and r²SCAN+rVV10, optB88-vdW and RPBE are single points on those structures. optB88-vdW is close kin to rev-vdW-DF2, so their agreement shows little, and RPBE has no dispersion, so it binds large fragments too weakly. A star marks what is adsorbed. Each fragment is alone in its cell on a clean face, where a film that grows is crowded and rough. Energies are electronic, with no zero-point energy unless they say so. The slab is Al60Ni30, with its lowest 50 atoms held, in a cell of 1.21 nm² by 25 Å, with a dipole correction. Its k-mesh is 2×2 shifted for structures and 3×3 for energies, which are extrapolated from a Gaussian smearing of 0.2 eV. Each energy had a search for lower electronic states. rev-vdW-DF2's also tested for a magnet, and the other methods have spin only where it found one. Wavenumbers are with the slab held still, so by the reduced mass the stretch of a bond to one of its atoms is too low, by up to about half where that atom is much the lighter. Reactants and products are each at their lowest found, and apart, from runs that aren't among those timed here. Atoms count as bonded within 1.22 times the sum of their covalent radii plus 0.1 Å, and hollows of different stacking aren't told apart.", "search": "The learned potential PET-MAD began 36 scans and 80 guesses with the bonds half made, and refined the lowest, which it also tried at 24 other places. Another learned potential climbed from 32 copies of the lowest tops. DFT tried 3 of the lowest paths, and a lower one may exist. Moves between sites and conformers are taken to be faster than the step. One calculator jumped between all these structures, which is the likely cause of any warning on its trajectory's energy.", "known_errors": ["Against 15 barriers of small molecules on Ru, Rh, Ir and NiAl, derived from measurements (three are those of functionals that match molecular beams, one of them RPBE), the mean absolute error was 0.41 eV (46% of the mean size) in rev-vdW-DF2, 0.50 (55%) in r²SCAN+rVV10, 0.35 (39%) in optB88-vdW and 0.16 (18%) in RPBE. On average rev-vdW-DF2 put the 7 from the gas 0.56 eV (77%) too low, the 5 splittings on the surface 0.29 eV (31%) too low and the 3 recombinations 0.28 eV (22%) too high. In rev-vdW-DF2, 29 differences between them of over 0.2 eV (0.87 on average) were 58% off, and 86% had the right sign. So rev-vdW-DF2 missed our pass mark (0.2 eV and 25%, with differences under 50% off and 85% right in sign). RPBE met it. Trends between faces are barely tested. No measured case had a halogen, a precursor or a large ligand, or was on Mo or a silicide.", "In all 26 whole reactions that were checked against tabulated enthalpies (of metal halides, carbonyls and RuO₄), all four methods put the way from the gaseous precursor to the film too far uphill, by a mean 1.6 to 1.9 eV a molecule (47% to 57% of the mean size). Their spread doesn't show this error, and how it's shared among the steps is unknown.", "A random 162 steps were searched again on PET-MAD alone, about three times as hard and from another seed. In rev-vdW-DF2 its top was over 0.1 eV lower (about 14% of a typical barrier) in 24, and that much higher in 11. Only 10 of the lower ones were converged saddles that lead to the products, and those were at most 0.5 eV lower.", "As a test of the program alone, VASP made r²SCAN+rVV10 single points on the same structures for 1099 steps of smaller fragments without spin. Its barriers differed from our DFT code's by a mean 0.004 eV (0.6% of their mean size), and by at most 0.03."], "outcome": "On the lowest proposed path DFT couldn't converge this step's saddle, so the barrier is only an estimate, which may be too high or too low. The top is no stationary point: DFT relaxed it with its reacting coordinates held where PET-MAD's path was highest, and with springs on any other bond within the adsorbate that was about to part. Its distances from the slab were held too, as a first relaxation slid away from that point or was otherwise unsound. ", "reaction_energy_eV": {"rev-vdW-DF2": 2.36, "r²SCAN+rVV10": 2.66, "optB88-vdW": 2.43, "RPBE": 2.26, "range": "0.40 eV, 16% of their mean size (0.30 eV without RPBE)", "signs": "agree"}, "in_rev-vdW-DF2": {"apart": {"NiCl*": "Ni to 4 Al; Cl to 1 Al", "H*": "H to 1 Al", "Ni*": "Ni to 4 Al", "HCl*": "no bond to the slab"}, "at_the_top": {"bonds_to_the_slab_Å": {"Ni1–Al(s)": [2.32, 2.34, 2.37, 2.37]}, "own_bonds_Å": {"Cl2–H3": 1.31}, "bader_charge_e": -1.95, "bader_charges_e": {"Ni1": -1.84, "Cl2": -0.34, "H3": 0.23}, "work_function_eV": {"clean": 3.87, "with_it": 4.31}, "largest_move_of_a_slab_atom_Å": 0.22, "wavenumbers_cm-1": "87i 26i 26 64 154 163 170 194 2517", "structure_Å": "Ni1 0.00 0.00 1.40; Cl2 3.12 -1.77 3.69; H3 3.00 -1.95 2.40; Al(s) 1.64 -1.00 0.02; Al(s) -1.67 0.99 0.04; Al(s) 0.98 1.66 0.08; Al(s) -1.00 -1.65 0.11"}}, "notes": ["In RPBE the top lies below the reactants or the products, so the barrier is only the rise to the higher of those."], "run_times": ["a search for a fragment's poses with the learned potential PET-MAD (92 atoms): 239 s on 16 vCPUs (Intel Xeon).", "a search for a step's saddles with the learned potential PET-MAD (93 atoms): 4,871 s on 16 vCPUs (AMD EPYC).", "rev-vdW-DF2 search for a saddle and its ends in our DFT code, with the learned potential PET-MAD choosing the steps, 3 runs (93 atoms): 903 to 2,506 s each on 16 vCPUs (AMD EPYC, Intel Xeon).", "rev-vdW-DF2 relaxation of a slab in our DFT code (90 atoms): 31 s on 16 vCPUs (AMD EPYC).", "rev-vdW-DF2 single point on a slab in our DFT code, with a search for lower electronic states, 3 runs (90 to 93 atoms): 43 to 650 s each on 16 vCPUs (Intel Xeon).", "r²SCAN+rVV10 single point on a slab in our DFT code, with a search for lower electronic states, 2 runs (90 to 93 atoms): 135 to 201 s each on 16 vCPUs (AMD EPYC, Intel Xeon).", "optB88-vdW single point on a slab in our DFT code, with a search for lower electronic states, 2 runs (90 to 93 atoms): 32 to 41 s each on 16 vCPUs (AMD EPYC).", "RPBE single point on a slab in our DFT code, with a search for lower electronic states, 2 runs (90 to 93 atoms): 42 to 53 s each on 16 vCPUs (AMD EPYC, Intel Xeon).", "searches for saddles and their ends with a learned potential, and not DFT (93 atoms): 31 s on one shared H100.", "rev-vdW-DF2 relaxation of a held top in our DFT code, with the learned potential PET-MAD choosing the steps (93 atoms): 95 s on 16 vCPUs (Intel Xeon).", "rev-vdW-DF2 force constants of an adsorbate by finite differences in our DFT code (93 atoms): 267 s on 16 vCPUs (AMD EPYC)."]}